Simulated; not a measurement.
{"formula": "BiScO3", "space_group": "C2/c", "property": "point defect", "of": {"defect": "Cl on O's site", "site": ["O", "8f", 0.1602, 0.4642, 0.3673]}, "method": {"name": "r²SCAN supercell at one k-point, searched from several starting structures in PBEsol, corrected for its size, and set against HSE06's band edges", "program": "VASP 6.6.1, with our DFT code for the band edges and the permittivity, and pydefect 0.10.1 for the correction", "known_error": "Twenty donors' levels were 0.15 eV from measured ones on average, but the seven deeper than 0.1 eV were 0.4 off and the worst 1.4; formation energies were 0.5 eV off for Schottky and Frenkel pairs, nearly all in halides, and a like calculation of neutral oxygen vacancies was 0.8 eV off."}, "notes": ["The remaining notes are on the crystal's structure and ground state.", "With spin–orbit coupling a gap in r²SCAN is usually too narrow, so it needn't be nearer the real one than the gap without."], "caution": "Some of these results are doubtful; see the notes after them.", "values": {"host_band_gap_eV": 3.89, "stable_charges": [1, 0, -1], "transition_levels": [{"charges": "+1/0", "above_valence_band_eV": 3.36, "below_conduction_band_eV": 0.53, "kind": "electron localised at the defect"}, {"charges": "0/-1", "above_valence_band_eV": null, "below_conduction_band_eV": null}], "formation_energy_with_fermi_level_at_valence_band_top_eV": {"+1": -0.31, "0": 3.05, "-1": 6.87}, "formation_energy_with_fermi_level_in_mid_gap_eV": 1.63, "growth_for_these_energies": {"favours_the_defect": "most", "chemical_potentials_from_elements_at_0_K_eV": {"Cl": -2.27, "O": -2.14}, "in_equilibrium_with": ["the phases into which the crystal would decompose, in its place", "elemental Bi", "solid Sc₂O₃ from the Materials Project", "solid Bi₂₄O₃₁Cl₁₀ from the Materials Project"]}, "unpaired_electrons": {"+1": 0, "0": 1, "-1": 0}, "capture_of_a_carrier": {"charge_before": 0, "captures": "hole", "zero_phonon_line_eV": 3.36, "relaxation_energy_eV": 1.44, "mean_phonon_energy_meV": 29, "huang_rhys_factor": null, "classical_barrier_to_nonradiative_capture_eV": 0.64, "emission_peak_if_radiative_eV": 1.92, "emission_width_at_300_K_eV": 0.67}}, "structure": {"cell": {"a": 9.889, "b": 5.834, "c": 10.063, "beta": 108.47}, "sites": [["Bi", "8f", 0.1354, 0.1826, 0.6337], ["Sc", "4c", 0.25, 0.25, 0], ["Sc", "4e", 0, 0.2479, 0.25], ["O", "8f", 0.0809, 0.182, 0.082], ["O", "8f", 0.1474, 0.0317, 0.8344], ["O", "8f", 0.1602, 0.4642, 0.3673]], "relaxed_in": "r²SCAN", "starting_structure": "a calculated one from the Materials Project"}, "ground_state": {"method": "r²SCAN", "program": "our DFT code", "energy_above_hull_meV_per_atom": 25, "magnetic_order": "none"}, "notes_on_the_results": {"notes": ["Charges from +1 to −1 were calculated, in a supercell of 60 atoms whose images lie 9.9 Å apart. There, at one mean-value k-point, away from Γ, VASP relaxed eleven defect structures with PBEsol, and then, with r²SCAN, the best at each charge that the defect held. A relaxation stops, often at its first step in the second functional, once it is predicted to gain under 4 meV more in the first or 8 meV in the second, and that gain is counted. One that runs out of steps may have up to 50 meV left. The size correction (after Kumagai and Oba) uses a static permittivity of 22 to 55 by axis. Of three sites it is on the one that is lowest at a charge of +1, by 0.20 and 0.33 eV in PBEsol. Its other charges were started only there, and on another site its levels may differ. Of the six sites that O has, only three were calculated.", "Aligned by the mean electrostatic potential, HSE06's valence-band top lies 0.48 eV below r²SCAN's, and its conduction-band bottom 0.19 eV above r²SCAN's, whose gap is 3.21 eV with the supercell's settings. These values leave out spin–orbit coupling, which narrows the ground state's gap by 0.28 eV. Unless it is said below, a deep level stays put while those edges move, so its depth changes by that edge's shift.", "At the level (+1/0) the electron is localised on a single Bi (one with 1 Cl and 4 O neighbours). Its energy is taken from the orbital that it fills, in the distorted cell with that orbital empty, since r²SCAN would spread it out, and moves with the conduction-band bottom from r²SCAN to HSE06. The level (0/−1) isn't settled, since if the localised electron comes out too deep, it comes out too near the conduction band. The crossing (+1/−1) doesn't depend on that, and lies 3.59 eV above the valence-band top.", "At a charge of +1, it has 2 Sc at 2.42 to 2.47 Å, 1 Bi at 2.92 Å and 1 O at 2.94 Å, where O had 2 Sc at 2.08 to 2.15 Å, 1 Bi at 2.20 Å and 1 O at 3.07 Å, and lies 0.3 Å off the site. At a charge of −1, it has 2 Sc at 2.42 to 2.47 Å, 3 O at 2.86 to 2.94 Å and 1 Bi at 2.90 Å, where O had 2 Sc at 2.08 to 2.15 Å, 1 Bi at 2.20 Å and 2 O at 2.96 to 3.07 Å (of which 1 Bi is now 3.22 Å away), and lies 0.6 Å off the site. At a charge of 0 the defect has the localised electron. 62% of its orbital is on one Bi. The Bi's 4 bonds to O, of 2.22 to 2.32 Å, lengthen by between 0.02 and 1.10 Å, and its bond to Cl, of 2.92 Å, lengthens by 0.17 Å. The Bi moves 0.74 Å relative to those neighbours.", "These energies put the crystal 25 meV per atom above its competing phases of other formulas, which is within the functional's error, so it is taken as level with them, which narrows the chemical potentials' range or fixes them.", "At a charge of 0 the defect can capture a hole from the valence-band top, which frees 3.36 eV. The atoms then move, by 11.7 amu^½ Å in mass-weighted distance, and give 1.44 eV to phonons, so the emission peaks at 1.92 eV. Of that relaxation, 0.33 eV is the correction for the cell's size, mostly for the ions' polarisation beyond it. The motion and its forces are only those within the cell. By the forces that set off that motion, the phonons' mean energy is 29 meV, and so the Huang–Rhys factor is 50. That makes the band 0.48 eV wide at half its height in the cold, and 0.67 eV at 300 K. The two states' parabolas cross 0.64 eV up, which is the classical barrier to capture without light. Any error in HSE06's gap passes into these energies. Stiff modes rule the phonons' mean energy, and far softer ones the atoms' motion, so that Huang–Rhys factor can't be trusted. The hole is taken from its band's edge, though by this method it first traps itself in this crystal, by 0.54 eV, which would lower the zero-phonon line by as much. In our tests in GaN, this method's emission peaks were 0.15 to 0.9 eV too low.", "By this method an electron also traps itself in the perfect crystal, by perhaps 0.20 eV, so no more than the rest of its depth binds it to the defect.", "These numbers aren't settled, and are only for information. Counted from the valence-band top, the runs put the level (0/−1) at 3.82 eV.", "Cl₂ and O₂ are taken as no richer than at 1000 K and 1 bar, and all else is at 0 K. With the Fermi level less than 0.31 eV above the valence-band top its energy is below zero, so it would form until it had pushed the Fermi level back.", "The charge 0 is stable by only 0.23 eV, which is within this method's error, so it may not be stable at all. Only the nearest neighbours are listed, so longer bonds may be left out. In such a compound of Bi, HSE06's gap may be too wide as well as too narrow, and the levels' depths err with it. The edges' error also passes into the formation energies of charged states, and of those with a shallow or localised carrier.", "The remaining notes are on the crystal's structure and ground state.", "The crystal's relaxation began in space group Cc with 20 atoms in the primitive cell, and ended within 0.03 Å of the higher symmetry of space group C2/c.", "Without spin–orbit coupling, a wide gap in r²SCAN of an oxide of Bi is typically within about 10% of the measured edge of absorption."]}, "run_times": {"this_property": ["Our DFT code, r²SCAN single point (20 atoms, 32 k-points): 11 s on 4 vCPUs (AMD EPYC).", "Our DFT code, r²SCAN single point (20 atoms, 192 k-points): 18 s on 16 vCPUs (AMD EPYC).", "Our DFT code, HSE06 single point with band energies (20 atoms, 24 k-points, bands at 1 k-point): 76 s on 16 vCPUs (AMD EPYC).", "Our DFT code, r²SCAN single point with band energies (20 atoms, 64 k-points, bands at 4 k-points): 17 s on 4 vCPUs (AMD EPYC).", "Our DFT code, r²SCAN DFPT Γ-point phonons, permittivity and Born charges with their ground state (20 atoms, 32 k-points, further k-points of its own for the field's response): 2.5 min on 4 vCPUs (AMD EPYC 9R45).", "Our DFT code, r²SCAN DFPT Γ-point phonons with their ground state (20 atoms, 147 k-points): 7 s on one H100 GPU.", "pydefect, finite-size charge corrections, 14 runs: 2 to 3 s each on 4 vCPUs, summing to 37 s.", "Its runs, timed or not, include those on the perfect crystal, and any on an element, but not those behind its hull of competing phases."]}}